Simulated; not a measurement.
{"material": "Al0.75Sc0.25N with Mg on 8.33% of the cation sites and Hf on 8.33% of the cation sites, stress-free", "wanted": "its permittivity, stiffness and piezoelectric constants", "series": ["Wurtzites with 4 Mg on cation sites and 4 Hf on cation sites, in a cell of 48 formula units, stress-free: the host changes", "Al0.75Sc0.25N with 4 Mg on cation sites and 4 X on cation sites, in a cell of 48 formula units, stress-free: the element X changes", "Al0.75Sc0.25N with n Mg on cation sites and n Hf on cation sites, in a cell of 48 formula units, stress-free: the number n changes", "Al0.75Sc0.25N with 4 X on cation sites and 4 Hf on cation sites, in a cell of 48 formula units, stress-free: the element X changes"], "method": "Plane-wave PAW DFT in our DFT code, at 0 K, in a neutral periodic cell of 48 formula units, Al28Sc12Hf4Mg4N48, with a smooth cutoff centred at 570 eV (510 in HSE06). Structures were searched with the learned potential PET-MAD, and relaxed on the forces of r²SCAN+rVV10. The cations are in one fixed quasi-random arrangement. The cell's a and c are relaxed, and it keeps its hexagonal shape. Values in r²SCAN, PBEsol, LDA and HSE06 are each relaxed again in that functional, on its own lattice. Gaps are between the last filled and the first empty level on four k-points that include Γ, after a search for lower electronic states. Optical permittivities and Born charges are by perturbation theory, on k-points that our DFT code refines. The ions' harmonic response, the stiffness and the Berry phases are by finite differences on the k-point (¼, ¼, ¼), and in HSE06 on those four points.", "definitions": "Permittivities are relative and at fixed strain, stiffnesses are at fixed field, and piezoelectric constants are the proper ones. All are those of one domain, with no part from moving walls, hopping defects or a change of phase. Axis 3 is c, from a cation to the anion that it bonds along c, and the tensors are averaged about it. d33f = e33/C33 and e31f = e31 − e33·C13/C33 are a clamped film's, kt² = e33²/(e33² + ε₀·ε33·C33), and the sound speed is the longitudinal one at open circuit. The effective polar frequency is that at which one vibration with all the Born charges' strength would give the ions' part of the permittivity. The shifts are means along axis 3, for a field or a strain along it, and linearity is tested only there. Coordinations are Hoppe's effective ones.", "known_errors": ["Mean errors of r²SCAN+rVV10 against measurements at room temperature, with marks that were set beforehand: undoped wurtzites' stiffness, 5% on 15 values (mark 10%); undoped wurtzites' piezoelectric constants, 17% on 6 values (mark 20%); undoped wurtzites' static permittivity, 8% on 5 values (mark 15%); AlScN's stiffness, 5% on 14 values (mark 10%) and 8% on 6 changes with doping (mark 50%); AlScN's piezoelectric constants e, 10% on 11 values (mark 20%) and 22% on 2 changes with doping (mark 50%); AlScN's piezoelectric constants d, 13% on 7 values (mark 30%); d33 in wurtzite alloys other than AlScN, 57% on 4 values (mark 30%), which misses; their gain in d33, 37% on 6 changes with doping (mark 50%); AlN alloys' coupling, 36% on 7 values (mark 30%) and 65% on 2 changes with doping (mark 50%), which misses; AlN alloys' sound speed, 6% on 5 values (mark 7%) and 20% on 3 changes with doping (mark 50%); AlN alloys' static permittivity, 19% on 8 values (mark 20%); wurtzites' optical permittivity, 12% on 11 values (mark 10%) and 37% on 5 changes with doping (mark 50%), which misses.", "For AlN and its alloys alone, the sizes were off by these amounts: static permittivity −35 to +15% (9 values); constants e −13 to +24% (14 values); constants d −22 to +28% (9 values); coupling −4 to +94% (7 values); stiffness −16 to +14% (19 values); optical permittivity −6 to −3% (3 values).", "Most alloys' measured values are films' or resonators', and laboratories differ by up to about half, so that error may not all be the method's. Strained films, GaN's piezoelectric constants and hosts other than AlN, GaN and ZnO weren't checked against measurements.", "Against denser k-meshes, in three alloys, the semilocal permittivities, stiffnesses and e33 moved by 0.2% at most, and the shears' e by under 2%.", "In 8 polar cells VASP, along our DFT code's patterns of shifts, differed on average by 12.6% in the ions' part of ε33, 1.2% in e33 and 0.3% in C33.", "In 12 nitride alloys, the standard deviation between two or three quasi-random arrangements was 0 to 8% in e33, 1 to 12% in d33f and 0 to 5% in ε33."], "phases": {"wurtzite": {"static_permittivity_33": {"r²SCAN+rVV10": 13.66, "r²SCAN": 13.6, "PBEsol": 14.89, "LDA": 14.78, "HSE06": 13.58}, "static_permittivity_11": {"r²SCAN+rVV10": 9.47, "r²SCAN": 9.51, "PBEsol": 10.04, "LDA": 9.85, "HSE06": 9.3}, "optical_permittivity_33": {"r²SCAN+rVV10": 5.33, "r²SCAN": 5.3, "PBEsol": 5.87, "LDA": 5.82, "HSE06": 5.06}, "optical_permittivity_11": {"r²SCAN+rVV10": 5.04, "r²SCAN": 5.01, "PBEsol": 5.49, "LDA": 5.45, "HSE06": 4.79}, "e33_C_per_m2": {"r²SCAN+rVV10": 2.73, "r²SCAN": 2.61, "PBEsol": 2.97, "LDA": 3.16, "HSE06": 2.75}, "e31_C_per_m2": {"r²SCAN+rVV10": -0.76, "r²SCAN": -0.72, "PBEsol": -0.79, "LDA": -0.84, "HSE06": -0.74}, "e15_C_per_m2": {"r²SCAN+rVV10": -0.25, "r²SCAN": -0.24, "PBEsol": -0.25, "LDA": -0.25, "HSE06": -0.24}, "d33_pm_per_V": {"r²SCAN+rVV10": 29.3, "r²SCAN": 26.1, "PBEsol": 42.9, "LDA": 49.5, "HSE06": 29.7}, "d31_pm_per_V": {"r²SCAN+rVV10": -10.5, "r²SCAN": -9.4, "PBEsol": -15.2, "LDA": -17.4, "HSE06": -10.6}, "d15_pm_per_V": {"r²SCAN+rVV10": -2.5, "r²SCAN": -2.4, "PBEsol": -2.6, "LDA": -2.5, "HSE06": -2.3}, "d33f_pm_per_V": {"r²SCAN+rVV10": 14.41, "r²SCAN": 13.46, "PBEsol": 18.28, "LDA": 19.43, "HSE06": 14.69}, "e31f_C_per_m2": {"r²SCAN+rVV10": -2.68, "r²SCAN": -2.47, "PBEsol": -3.2, "LDA": -3.58, "HSE06": -2.69}, "thickness_coupling_kt2_percent": {"r²SCAN+rVV10": 24.6, "r²SCAN": 22.6, "PBEsol": 29.2, "LDA": 31.9, "HSE06": 25.1}, "C33_GPa": {"r²SCAN+rVV10": 190, "r²SCAN": 194, "PBEsol": 163, "LDA": 163, "HSE06": 187}, "C11_GPa": {"r²SCAN+rVV10": 296, "r²SCAN": 295, "PBEsol": 280, "LDA": 294, "HSE06": 298}, "C12_GPa": {"r²SCAN+rVV10": 147, "r²SCAN": 143, "PBEsol": 145, "LDA": 156, "HSE06": 145}, "C13_GPa": {"r²SCAN+rVV10": 134, "r²SCAN": 130, "PBEsol": 132, "LDA": 141, "HSE06": 133}, "C44_GPa": {"r²SCAN+rVV10": 100, "r²SCAN": 100, "PBEsol": 95, "LDA": 101, "HSE06": 102}, "sound_speed_along_c_km_per_s": {"r²SCAN+rVV10": 7.84, "r²SCAN": 7.85, "PBEsol": 7.49, "LDA": 7.55, "HSE06": 7.83}, "gap_eV": {"r²SCAN+rVV10": 2.78, "r²SCAN": 2.8, "PBEsol": 2.41, "LDA": 2.37, "HSE06": 3.66}, "lattice_constants_A": {"r²SCAN+rVV10": [3.297, 4.991], "r²SCAN": [3.299, 5.014], "PBEsol": [3.307, 4.961], "LDA": [3.284, 4.901], "HSE06": [3.3, 4.99]}, "what_explains_them_in_r²SCAN+rVV10": {"c_over_a": 1.514, "mean_u": 0.3982, "least_and_most_buckling_of_a_column_A": [0.31, 0.63], "volume_per_cation_site_A3": 23.5, "density_g_per_cm3": 4.091, "by_element": {"Al": {"coordination": 3.9, "bond_A": 1.905, "bader_charge_e": 2.49, "born_charge_11_33_e": [2.64, 2.76], "shift_against_N_pm_per_MV_per_cm": 0.29, "shift_against_N_pm_per_percent_of_strain": 1.16}, "Hf": {"coordination": 4.0, "bond_A": 2.04, "bader_charge_e": 2.32, "born_charge_11_33_e": [3.55, 4.11], "shift_against_N_pm_per_MV_per_cm": 0.42, "shift_against_N_pm_per_percent_of_strain": 2.03}, "Sc": {"coordination": 4.0, "bond_A": 2.084, "bader_charge_e": 1.89, "born_charge_11_33_e": [3.0, 3.3], "shift_against_N_pm_per_MV_per_cm": 0.48, "shift_against_N_pm_per_percent_of_strain": 2.27}, "Mg": {"coordination": 3.9, "bond_A": 2.072, "bader_charge_e": 1.7, "born_charge_11_33_e": [1.89, 2.03], "shift_against_N_pm_per_MV_per_cm": 0.34, "shift_against_N_pm_per_percent_of_strain": 1.63}, "N": {"coordination": 3.8, "bond_A": 1.957, "bader_charge_e": -2.26, "born_charge_11_33_e": [-2.74, -2.95]}}, "largest_shear_stress_that_the_held_shape_leaves_GPa": 0.3, "effective_polar_frequency_11_33_per_cm": [602, 471], "ions'_part_of_the_permittivity_33": {"linear": 8.32, "between fields of ±1 MV/cm": 8.31}, "with_the_ions_clamped": {"e33_C_per_m2": -0.47, "C33_GPa": 355}, "ions'_part_of_e33_C_per_m2": {"linear": 3.2, "between strains of ±0.5%": 3.2}}}}, "changes": {"from": "AlN with Sc on 25% of the cation sites, stress-free", "the wurtzite phase's static permittivity along c": {"r²SCAN+rVV10": 1.69, "r²SCAN": 1.62, "PBEsol": 2.09, "LDA": 2.2, "HSE06": 1.72, "methods_agree_on_the_sign": "yes"}, "the wurtzite phase's e33, in C/m²": {"r²SCAN+rVV10": 0.48, "r²SCAN": 0.44, "PBEsol": 0.61, "LDA": 0.67, "HSE06": 0.48, "methods_agree_on_the_sign": "yes"}, "the wurtzite phase's d33 with its plane clamped, in pm/V": {"r²SCAN+rVV10": 5.35, "r²SCAN": 4.8, "PBEsol": 7.73, "LDA": 8.59, "HSE06": 5.49, "methods_agree_on_the_sign": "yes"}, "the wurtzite phase's thickness coupling kt², in %": {"r²SCAN+rVV10": 8.5, "r²SCAN": 7.6, "PBEsol": 11.2, "LDA": 12.4, "HSE06": 8.5, "methods_agree_on_the_sign": "yes"}, "the wurtzite phase's C33, in GPa": {"r²SCAN+rVV10": -58, "r²SCAN": -57, "PBEsol": -61, "LDA": -67, "HSE06": -59, "methods_agree_on_the_sign": "yes"}}, "r²SCAN+rVV10_structure_of_the_wurtzite_phase": {"cell_A": [[9.891, 0.0, 0.0], [0.0, 11.422, 0.0], [0.0, 0.0, 9.983]], "fractional_positions": {"Al": "0.0006 0.0013 0.0034; 0.1618 0.2474 0.0137; 0.9923 0.1579 0.2480; 0.1625 0.4155 0.2464; 0.9907 0.9952 0.5007; 0.9946 0.1568 0.7570; 0.9978 0.4999 0.0087; 0.1567 0.9210 0.2580; 0.9975 0.5085 0.4980; 0.1560 0.7540 0.5064; 0.9948 0.6749 0.7514; 0.1595 0.9212 0.7487; 0.3391 0.1689 0.2576; 0.5044 0.4078 0.2604; 0.5144 0.2478 0.5014; 0.3376 0.4979 0.0167; 0.5005 0.7521 0.0032; 0.5080 0.9212 0.2556; 0.5025 0.7540 0.5000; 0.5007 0.9196 0.7524; 0.8395 0.2445 0.0042; 0.6684 0.1617 0.2561; 0.8289 0.2420 0.5000; 0.6740 0.1572 0.7523; 0.8364 0.7536 0.0054; 0.8347 0.9211 0.2539; 0.6692 0.4984 0.4958; 0.8412 0.9193 0.7537", "Hf": "0.1567 0.2479 0.4829; 0.1642 0.4171 0.7570; 0.8380 0.4079 0.7427; 0.6729 0.6767 0.7443", "Sc": "0.1569 0.7534 0.9900; 0.3269 0.9987 0.0083; 0.5028 0.2521 0.0000; 0.3361 0.9902 0.4828; 0.3320 0.1601 0.7410; 0.4996 0.4124 0.7415; 0.3298 0.6788 0.2426; 0.3331 0.5054 0.4767; 0.3321 0.6742 0.7433; 0.6726 0.9952 0.9878; 0.8352 0.4099 0.2512; 0.6668 0.6711 0.2495", "Mg": "0.0019 0.6727 0.2522; 0.6733 0.9990 0.5030; 0.6655 0.5018 0.0024; 0.8393 0.7549 0.4920", "N": "0.0014 0.0026 0.1923; 0.1641 0.2458 0.2113; 0.9848 0.1582 0.4386; 0.1488 0.4198 0.4409; 0.9994 0.0029 0.6930; 0.1453 0.2472 0.6905; 0.0024 0.1669 0.9484; 0.1679 0.4158 0.9632; 0.0092 0.4956 0.1931; 0.1658 0.7705 0.1908; 0.0120 0.6617 0.4563; 0.1484 0.9133 0.4476; 0.0020 0.5120 0.6939; 0.1522 0.7593 0.7058; 0.9825 0.6548 0.9419; 0.1541 0.9281 0.9360; 0.3316 0.0050 0.2255; 0.5016 0.2462 0.2096; 0.3445 0.1774 0.4534; 0.5130 0.4092 0.4557; 0.3316 0.9864 0.6983; 0.5165 0.2366 0.6944; 0.3188 0.1739 0.9499; 0.4869 0.4224 0.9452; 0.3350 0.4859 0.2144; 0.4998 0.7675 0.1896; 0.3298 0.6861 0.4618; 0.5091 0.9059 0.4407; 0.3260 0.4990 0.6864; 0.5038 0.7645 0.6909; 0.3416 0.6583 0.9614; 0.4922 0.9070 0.9402; 0.6662 0.0034 0.1998; 0.8333 0.2339 0.1926; 0.6700 0.1752 0.4433; 0.8376 0.4132 0.4698; 0.6704 0.9954 0.7205; 0.8363 0.2319 0.6911; 0.6827 0.1738 0.9392; 0.8487 0.4059 0.9482; 0.6571 0.4915 0.2084; 0.8336 0.7647 0.1922; 0.6551 0.6590 0.4626; 0.8420 0.9233 0.4378; 0.6731 0.5009 0.6930; 0.8441 0.7615 0.7020; 0.6677 0.6812 0.9510; 0.8535 0.9117 0.9433"}}, "run_times": ["one phase's search with PET-MAD, and its r²SCAN+rVV10 relaxations in our DFT code, 2 runs (96 atoms): 168 to 234 s each on 8 vCPUs (Intel Xeon).", "r²SCAN+rVV10 relaxations and responses to fields and strains, for 1 phase, in our DFT code (96 atoms): 871 s on 16 vCPUs (AMD EPYC).", "the phases relaxed again in r²SCAN, in our DFT code, with steps from PET-MAD (96 atoms): 48 s on 8 vCPUs (AMD EPYC).", "r²SCAN relaxations and responses to fields and strains, for 1 phase, in our DFT code (96 atoms): 1,383 s on 16 vCPUs (AMD EPYC).", "the phases relaxed again in PBEsol, in our DFT code, with steps from PET-MAD (96 atoms): 50 s on 8 vCPUs (AMD EPYC).", "PBEsol relaxations and responses to fields and strains, for 1 phase, in our DFT code (96 atoms): 1,198 s on 16 vCPUs (Intel Xeon).", "the phases relaxed again in LDA, in our DFT code, with steps from PET-MAD (96 atoms): 61 s on 8 vCPUs (AMD EPYC).", "LDA relaxations and responses to fields and strains, for 1 phase, in our DFT code (96 atoms): 342 s on 16 vCPUs (AMD EPYC).", "HSE06 relaxations and responses to fields and strains, for 1 phase, in our DFT code (96 atoms): 8,826 s on 16 vCPUs (Intel Xeon)."]}